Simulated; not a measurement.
{"formula": "LiAl2(OH)6Br", "space_group": "P6_3/mcm", "property": "orbital make-up of the electronic states", "method": {"name": "r²SCAN+rVV10, with Löwdin's projections of the states", "program": "our DFT code", "known_error": "In our tests on 61 crystals, our DFT code and VASP agreed within 0.05 eV on a centre and 1 point on a share nine times in ten, but another choice of orbitals often changes a share by 10 to 60% of itself, and typically moves a centre by 0.1 eV, or by 0.3 for an early metal's d and 0.7 for a metal's p."}, "notes": ["Our DFT code projects the states on free atoms' orbitals, made orthogonal by Löwdin's method, and our own script averages over energy, so counts and shares are approximate.", "A shell's centre is the mean energy of the middle 80% of its filled states, over all its element's atoms, and its marks are the means around their 10% and 90% points. Its count includes its share of the bonds, so a formally empty shell has one too.", "What a shell has below the lowest energy that is counted, as in the 2s bands of N, O and F, is left out, so its count can be short.", "Energies are from the valence-band top, and states are counted down to −12 eV. A shell may have gaps between its marks, so its centre is a mean and needn't be a level. Weight in a distant band can pull a mark far out, and the centre too.", "The shares of the highest filled and the lowest empty state are means over any states that are degenerate with them. Those within 0.3 eV can differ, since a flatter band nearby can outweigh that state.", "These states are calculated without spin–orbit coupling, which would split Br 4p.", "The remaining notes are on the crystal's structure and ground state.", "The gap in r²SCAN+rVV10 is typically 20 to 30% too narrow, by our tests."], "caution": "Some of these results are doubtful; see the notes after them.", "structure": {"cell": {"a": 5.078, "c": 14.88}, "sites": [["Li", "2b", 0, 0, 0], ["Al", "4d", "1/3", "2/3", 0], ["O", "12k", 0.3653, 0, 0.0653], ["H", "12k", 0.3199, 0, 0.1285], ["Br", "2a", 0, 0, 0.25]], "relaxed_in": "r²SCAN+rVV10", "starting_structure": "a calculated one from the Materials Project"}, "values": {"filled_shells": {"Al 3p": {"electrons_per_atom": 0.7, "centre_eV": -4.54, "lower_mark_eV": -7.5, "upper_mark_eV": -2.1}, "O 2p": {"electrons_per_atom": 5.1, "centre_eV": -3.36, "lower_mark_eV": -7.2, "upper_mark_eV": -1.1}, "H 1s": {"electrons_per_atom": 0.3, "centre_eV": -6.18, "lower_mark_eV": -8.0, "upper_mark_eV": -3.3}, "Br 4p": {"electrons_per_atom": 5.6, "centre_eV": -0.25, "lower_mark_eV": -0.7, "upper_mark_eV": -0.1}}, "shares_within_0.3_eV_of_the_valence_band_top_percent": {"Br 4p": 89, "O 2p": 8, "H 1s": 1, "the rest": 1}, "shares_within_0.3_eV_of_the_conduction_band_bottom_percent": {"H 1s": 37, "O 2p": 4, "Al 3p": 2, "Br 4p": 1, "the rest": 57}, "shares_of_the_highest_filled_state_percent": {"Br 4p": 94, "O 2p": 5, "H 1s": 1}, "shares_of_the_lowest_empty_state_percent": {"H 1s": 38, "O 2p": 3, "the rest": 59}}, "ground_state": {"method": "r²SCAN+rVV10", "program": "our DFT code", "energy_above_hull_meV_per_atom": 0, "magnetic_order": "none"}, "notes_on_the_results": {"notes": ["The rest of the states lies in shells that aren't named, such as most elements' outer s, or in no orbital, as between the atoms. At the conduction-band bottom it is so large that the named shells are a poor description. Most metals' empty p shells aren't projected on, so their neighbours' counts and shares take in part of that weight."]}, "run_times": {"this_property": ["Our DFT code, r²SCAN+rVV10 single point with density of states (32 atoms, 108 k-points, 676-point k-mesh for the density of states): 11 s on 16 vCPUs (AMD EPYC)."]}}